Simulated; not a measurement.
{"formula": "CrMnP2", "space_group": "Pmn2_1", "property": "electric field gradients and quadrupole couplings", "method": {"name": "r²SCAN", "program": "dft", "known_error": "In our tests on 74 crystals, none a known magnet or with a U, 83 quadrupole couplings lay typically 10% from the measured ones, but small ones can be far off, and in four salts with nearly degenerate d orbitals Fe's Mössbauer splittings were mostly 1.6 to 3 times too large."}, "notes": ["The gradients are for atoms at rest. Vzz is the tensor's principal value of largest size. A coupling is the size of eQVzz/h, for the isotope's tabulated quadrupole moment Q (Stone, IAEA, INDC(NDS)-0833, 2021). A site's number counts its element's sites in the structure's order.", "The gradients are those of the magnetic state, whose order, uneven filling of the orbitals or slight distortion can give a site a gradient or an asymmetry that the structure's symmetry forbids. Where it makes a site's atoms differ, the largest is given. An NQR line leaves out the hyperfine field of that order, which would split it.", "The remaining notes are on the crystal's structure and ground state.", "r²SCAN puts the magnetic metals Cr, Fe and Co too low in energy beside many of their compounds, so one that has been made can seem unstable, most of all where that element is among its competing phases.", "r²SCAN can give a metal moments that are too large, or that the real one lacks, and can choose the wrong order."], "caution": "Some of these results are doubtful; see the notes after them.", "structure": {"cell": {"a": 3.459, "b": 5.387, "c": 5.982}, "sites": [["Cr", "2a", 0, 0.238, 0], ["Mn", "2a", 0, 0.7367, 0.0882], ["P", "2a", 0, 0.0426, 0.3715], ["P", "2a", 0, 0.5531, 0.7183]], "relaxed_in": "r²SCAN", "starting_structure": "a calculated one from the Open Quantum Materials Database"}, "values": {"sites": {"Cr": {"Vzz_1e21_V_per_m2": -1.69, "asymmetry": 0.56, "isotope": "53Cr", "quadrupole_coupling_size_MHz": 6.13, "highest_NQR_line_MHz": 3.22}, "Mn": {"Vzz_1e21_V_per_m2": -2.71, "asymmetry": 0.93, "Vzz_axis": "at 35° to its shortest bond (to P)", "isotope": "55Mn", "quadrupole_coupling_size_MHz": 21.6, "highest_NQR_line_MHz": 5.78}, "P1": {"Vzz_1e21_V_per_m2": 1.75, "asymmetry": 0.23}, "P2": {"Vzz_1e21_V_per_m2": 3.3, "asymmetry": 0.99}}}, "ground_state": {"method": "r²SCAN", "program": "dft", "energy_above_hull_meV_per_atom": 13, "magnetic_order": "ferrimagnetic"}, "notes_on_the_results": {"notes": ["By Löwdin's projections, Mn's d orbitals hold 5.65 electrons, and dxy + dx²−y² − (dxz + dyz)/2 − dz² is −0.02, with z along the axis of Vzz. These counts move charge from anions to cations, so they compare only between sites with like neighbours, and to about 0.03 electron. A positive imbalance makes Vzz more positive, but uneven p orbitals, which aren't counted, often outweigh it.", "At Cr, P1 and P2, a coarser mesh of k-points may change the gradient by up to a quarter, or by 0.04 × 10²¹ V/m² where it is small.", "Where the asymmetry is near 1, Vzz's sign and axis say little.", "The remaining notes are on the crystal's structure and ground state.", "Another structure of this formula, one from the Materials Project in space group Pmc2_1, lies 7 meV per atom below the crystal."]}, "run_times": {"this_property": ["r²SCAN single point with electric field gradients, 2 runs (8 atoms, spin-polarised): 77 s (1,620 k-points) and 2.3 min (3,520 k-points) on 16 vCPUs (AMD EPYC).", "r²SCAN single point (8 atoms, 770 k-points, spin-polarised): 54 s on 16 vCPUs (AMD EPYC).", "Together these used 72 vCPU-minutes."]}}